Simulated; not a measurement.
{"formula": "Mn2Ga2Si", "space_group": "P-3m1", "property": "relaxed structure and formation energy", "method": {"name": "r²SCAN", "program": "dft", "known_error": "On magnetic metals in our tests, it missed measured formation enthalpies by 0.08 eV per atom and volumes by 2% on average. Its competing phases and elements may have used one too. Put on one zero, their energies agreed within 0.13 meV per atom in nine of ten, but about one magnetic run in fifty ended in another state."}, "notes": ["A learned potential took the relaxation's first steps, and DFT finished it. No distortion of lower symmetry was looked for, except any that an order of spins or orbitals brings, so the crystal may be unstable against one.", "The hull is built from a list of measured and predicted phases of these elements, in the same method. Most of those were relaxed by a learned potential and then loosely by DFT, which in a few left the potential's cell as it was.", "In our tests the cohesive energies of 22 transition metals missed by 0.4 eV per atom on average, and a compound carries its elements' errors in proportion.", "The states at the Fermi level are averaged over about 0.1 eV.", "Our list of phases has no other structure of this formula, so none was compared.", "r²SCAN can give a metal moments that are too large, or that the real one lacks, and can choose the wrong order."], "caution": "Some of these results are doubtful; see the notes after them.", "values": {"formation_energy_eV_per_atom": -0.142, "energy_above_hull_meV_per_atom": 112, "cohesive_energy_eV_per_atom": 3.5, "band_gap_eV": 0.0, "states_at_fermi_level_per_eV_per_atom": 0.42, "unenhanced_sommerfeld_coefficient_mJ_per_K2_per_mol_of_atoms": 0.98, "density_g_per_cm3": 6.39, "volume_Å3_per_atom": 14.43, "magnetic_order": "ferromagnetic", "kind_of_order_is_decided_in_this_method": false, "net_moment_μB_per_formula_unit": 4.74, "dimensions_of_bonding": 3, "is_polar": false, "nearest_neighbours_Å": {"Mn–Si": 2.41, "Mn–Ga": 2.51}, "neighbours": {"Mn": "3 Si at 2.41 Å, 5 Ga (1 at 2.51, 1 at 2.56 and 3 at 2.70 Å) and 3 Mn at 2.61 Å", "Ga": "5 Mn (1 at 2.51, 1 at 2.56 and 3 at 2.70 Å), 3 Ga at 2.64 Å and 3 Si at 3.03 Å", "Si": "6 Mn at 2.41 Å and 6 Ga at 3.03 Å"}, "lowest_mixture_of_other_formulas": [{"formula": "MnGa4", "space_group": "Im-3m", "share_of_atoms": 0.5, "formation_energy_eV_per_atom": -0.14, "structure_is_from": "the Materials Project"}, {"formula": "Mn5Si3", "space_group": "P6_3/mcm", "share_of_atoms": 0.4, "formation_energy_eV_per_atom": -0.378, "structure_is_from": "the Materials Project"}, {"formula": "MnSi", "space_group": "P2_13", "share_of_atoms": 0.1, "formation_energy_eV_per_atom": -0.332, "structure_is_from": "the Materials Project"}], "energy_above_that_mixture_meV_per_atom": 112}, "structure": {"cell": {"a": 4.054, "c": 5.07}, "sites": [["Mn", "2d", "1/3", "2/3", 0.1148], ["Ga", "2d", "1/3", "2/3", 0.6197], ["Si", "1a", 0, 0, 0]], "relaxed_in": "r²SCAN", "before_relaxation": {"source": "a guess, made by putting other elements into a known structure and scaling its cell", "space_group": "P-3m1", "cell": {"a": 4.05, "c": 5.07}, "sites": [["Mn", "2d", "1/3", "2/3", 0.1378], ["Ga", "2d", "1/3", "2/3", 0.6365], ["Si", "1a", 0, 0, 0]]}}, "notes_on_the_results": {"notes": ["The formation energy is relative to antiferromagnetic δ-Mn (lower in r²SCAN than its usual form), α-Ga and diamond Si.", "The magnetic order is undecided, since the lowest states are too close to rank with confidence."]}, "run_times": {"relaxation_and_ground_state": ["The learned potential PET-OMat, first guess at the structure, which DFT may not use (5 atoms): 8 s on 4 vCPUs (AMD EPYC).", "r²SCAN single point, 14 runs: from 5 s (5 atoms, 144 k-points, spin-polarised) to 15 s (10 atoms, 400 k-points, spin-polarised, light settings) on 4 vCPUs (AMD EPYC), summing to 2.3 min.", "r²SCAN single point, 9 runs (spin-polarised): from 7 s (10 atoms, 432 k-points, light settings) to 27 s (20 atoms, 320 k-points) on 16 vCPUs (AMD EPYC), summing to 1.9 min.", "r²SCAN relaxation (5 atoms, 486 k-points, spin-polarised, 6 steps): 12 s on 4 vCPUs (AMD EPYC).", "r²SCAN relaxation, 6 runs (spin-polarised): from 8 s (10 atoms, 243 k-points, 6 steps) to 58 s (20 atoms, 144 k-points, 8 steps) on 16 vCPUs (AMD EPYC), summing to 2.5 min.", "r²SCAN single point with band energies (5 atoms, 1,152 k-points, bands at 359 k-points, spin-polarised): 11 s on 16 vCPUs (AMD EPYC).", "Together these used 85 vCPU-minutes."]}}